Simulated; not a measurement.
{"formula": "Hf3Ge2", "space_group": "P4/mbm", "property": "relaxed structure and ground state", "method": {"name": "BEEF-vdW", "program": "VASP 6.6.1", "in_general": "The crystal is relaxed with density functional theory in VASP, a plane-wave PAW code, using BEEF-vdW, a nonlocal van der Waals functional that was trained on molecules, solids and surfaces, with spin. DFT starts from a learned potential's guess (PET-MAD or PET-OMat) where that lies near the starting structure, and from the starting structure too where the guess goes far. A few collinear magnetic orders are tried wherever a moment survives, and the relaxation keeps the starting symmetry unless such an order lowers it. All this is at 0 K, for perfectly ordered crystals, without zero-point energy, spin–orbit coupling or a Hubbard U. VASP gives the energies, forces and stresses, and our own optimiser moves the atoms and the cell, with the stress corrected for the finite cutoff."}, "values": {"volume_Å3_per_atom": 19.01, "density_g_per_cm3": 11.89, "formation_energy_eV_per_atom": -0.651, "band_gap_eV": 0.0, "magnetic_order": "none"}, "structure": {"cell": {"a": 7.165, "c": 3.703}, "sites": [["Hf", "2a", 0, 0, 0], ["Hf", "4h", 0.1696, 0.6696, 0.5], ["Ge", "4g", 0.3687, 0.8687, 0]], "relaxed_in": "BEEF-vdW", "starting_structure": "a calculated one from the Materials Project", "before_relaxation": {"space_group": "P4/mbm", "cell": {"a": 7.1, "c": 3.701}, "sites": [["Hf", "2a", 0, 0, 0], ["Hf", "4h", 0.17, 0.67, 0.5], ["Ge", "4g", 0.3695, 0.8695, 0]]}}, "notes_on_the_results": {"notes": ["Relaxed Hf₃Ge₂: space group P4/mbm, 10 atoms in the primitive cell, 19.01 Å³ per atom, 11.89 g/cm³", "Neighbours: Hf1 has 4 Ge at 2.80 Å and 10 Hf (8 at 3.24 and 2 at 3.70 Å). Hf2 has 6 Ge (2 at 2.74 and 4 at 2.86 Å) and 5 Hf (4 at 3.24 and 1 at 3.44 Å). Ge has 1 Ge at 2.66 Å and 8 Hf (2 at 2.74, 2 at 2.80 and 4 at 2.86 Å).", "Formation energy: −0.651 eV per atom, from hcp Hf (space group P6_3/mmc) and Ge (space group Fd-3m).", "Magnetism: no moments. No lower state came from starting with parallel spins.", "Band gap (BEEF-vdW): none, so it is a metal. The density of states at the Fermi level, averaged over about 0.1 eV, is 0.70 per eV per atom."]}, "run_times": {"this_calculation": ["VASP, BEEF-vdW single point, 4 runs (10 atoms): from 46 s (24 k-points, spin-polarised, light settings) to 2.0 min (160 k-points, spin-polarised, light settings) on 16 vCPUs, summing to 5.5 min.", "The learned potential PET-OMat, finite-difference Hessian to precondition DFT's relaxation (10 atoms): 10 s on 4 vCPUs (AMD EPYC).", "VASP, BEEF-vdW relaxation (10 atoms, 108 k-points, 4 steps): 4.7 min on 16 vCPUs (Intel Xeon).", "VASP, BEEF-vdW single point with band energies (10 atoms, 224 k-points, bands at 74 k-points): 3.4 min on 16 vCPUs (AMD EPYC).", "Together these used 3.6 vCPU-hours."]}}